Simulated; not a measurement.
{"formula": "VMnB3", "space_group": "Cmcm", "property": "orbital make-up of the electronic states", "method": {"name": "r²SCAN, with Löwdin's projections of the states", "program": "our DFT code", "known_error": "In our tests on 61 crystals, our DFT code and VASP agreed within 0.05 eV on a centre and 1 point on a share nine times in ten, but another choice of orbitals often changes a share by 10 to 60% of itself, and typically moves a centre by 0.1 eV, or by 0.3 for an early metal's d and 0.7 for a metal's p."}, "notes": ["Our DFT code projects the states on free atoms' orbitals, made orthogonal by Löwdin's method, and our own script averages over energy, so counts and shares are approximate.", "A shell's centre is the mean energy of the middle 80% of its filled states, over all its element's atoms, and its marks are the means around their 10% and 90% points. Its count includes its share of the bonds, so a formally empty shell has one too.", "Energies are from the Fermi level, and states are counted down to −12 eV, or −17 for V 3d and B 2p. A shell may have gaps between its marks, so its centre is a mean and needn't be a level. Weight in a distant band can pull a mark far out, and the centre too.", "Densities of states are of both spins, and are converged to about 5%, except beside narrow peaks and in dips. Those at the Fermi level are averaged over about 0.1 eV, so beside a steep edge they take in its tail.", "The rest of the states lies in shells that aren't named, such as most elements' outer s, or in no orbital, as between the atoms. Most metals' empty p shells aren't projected on, so their neighbours' counts and shares take in part of that weight.", "The remaining notes are on the crystal's structure and ground state.", "r²SCAN can give a metal moments that are too large, or that the real one lacks, and can choose the wrong order."], "structure": {"cell": {"a": 3.019, "b": 17.916, "c": 2.963}, "sites": [["V", "4c", 0, 0.0718, 0.25], ["Mn", "4c", 0, 0.7954, 0.25], ["B", "4c", 0, 0.3793, 0.25], ["B", "4c", 0, 0.4757, 0.25], ["B", "4c", 0, 0.6736, 0.25]], "relaxed_in": "r²SCAN", "starting_structure": "a calculated one, made by putting other elements into a structure from the Materials Project or the Crystallography Open Database and relaxing it with the learned potential PET-OMat"}, "values": {"filled_shells": {"V 3d": {"electrons_per_atom": 3.9, "centre_eV": -3.32, "lower_mark_eV": -8.0, "upper_mark_eV": -0.6}, "Mn 3d": {"electrons_per_atom": 5.8, "centre_eV": -2.76, "lower_mark_eV": -5.7, "upper_mark_eV": -0.9}, "B 2p": {"electrons_per_atom": 2.6, "centre_eV": -5.85, "lower_mark_eV": -10.6, "upper_mark_eV": -2.8}}, "states_at_the_fermi_level_per_eV_per_atom": 0.33, "mean_states_per_eV_per_atom_in_ranges_from_the_fermi_level": {"−1.5 to 0 eV": 0.37, "−0.3 to 0 eV": 0.3, "0 to 0.3 eV": 0.34, "0 to 1.5 eV": 0.52}, "shares_at_the_fermi_level_percent": {"V 3d": 52, "Mn 3d": 37, "B 2p": 10, "the rest": 2}, "states_at_the_fermi_level_per_eV_per_atom_of_its_element": {"V 3d": 0.85, "Mn 3d": 0.6, "B 2p": 0.055}}, "ground_state": {"method": "r²SCAN", "program": "our DFT code", "energy_above_hull_meV_per_atom": 0, "magnetic_order": "antiferromagnetic"}, "notes_on_the_results": {"notes": ["Within 1.5 eV of the Fermi level the density of states, per eV and atom and averaged over about 0.1 eV, is highest (0.89) at the upper end of that range. Within 1.5 eV of the Fermi level it is lowest (0.23) at −0.40 eV."]}, "run_times": {"this_property": ["Our DFT code, r²SCAN single point with density of states (20 atoms, 432 k-points, 1,936-point k-mesh for the density of states, spin-polarised): 96 s on 16 vCPUs (AMD EPYC)."]}}